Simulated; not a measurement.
{"formula": "HfTe5", "space_group": "Cmcm", "property": "a calculation that gave no result", "of": {"calculation": "the Boltzmann equation for a metal", "settings": {"spin-orbit": true, "functional": "PBEsol"}}, "method": {"name": "An attempt at harmonic phonons and their coupling to the electrons by linear response in PBEsol, with spin–orbit coupling, and then at the Boltzmann equation", "program": "dft"}, "caution": "The crystal's structure or ground state is in some doubt; see the notes after the results.", "structure": {"cell": {"a": 3.997, "b": 14.731, "c": 13.71}, "sites": [["Hf", "4c", 0, 0.184, 0.25], ["Te", "4c", 0, 0.8335, 0.25], ["Te", "8f", 0, 0.2891, 0.0657], ["Te", "8f", 0, 0.4294, 0.6495]], "relaxed_in": "r²SCAN+rVV10", "starting_structure": "a measured one from the Crystallography Open Database"}, "ground_state": {"method": "r²SCAN+rVV10", "program": "dft", "energy_above_hull_meV_per_atom": 0, "magnetic_order": "none"}, "notes_on_the_results": {"notes": ["It was stopped before it finished.", "The remaining notes are on the crystal's structure and ground state.", "The ground state's bands, in r²SCAN+rVV10, touch or overlap only slightly, and that functional can close a real gap.", "Spin–orbit coupling takes the ground state's density of states at the Fermi level from 0.04 to 0.01 per eV per atom."]}, "run_times": {"this_calculation": ["PBEsol single point (12 atoms, 24 k-points): 11 s on 4 vCPUs (AMD EPYC).", "PBEsol relaxation, 2 runs (12 atoms): 20 s (240 k-points, 6 steps) and 28 s (96 k-points, 8 steps) on 16 vCPUs (AMD EPYC).", "PBEsol+SOC DFPT electron–phonon coupling with its ground state, Boltzmann resistivity and Eliashberg equations, unfinished (12 atoms, 135 k-points, 5-point q-mesh): 20 h on 60 vCPUs (Intel Xeon).", "Together these used 1200 vCPU-hours."]}}